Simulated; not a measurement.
{"formula": "SrAl2TiO6", "space_group": "C2/c", "property": "lattice thermal conductivity", "of": {"temperature_K": 300}, "method": {"name": "harmonic phonons by finite displacements in r²SCAN", "program": "Our DFT code for the forces and phonopy 4.13 for the interpolation, with our own scripts for the force constants and sums", "known_error": "In our tests of r²SCAN, 11 of 136 crystals with a measured structure had an imaginary mode, and in 7 crystals whose lowest mode was at 20i to 73i cm⁻¹, VASP's lay within 9 cm⁻¹ of it."}, "notes": ["Wavevectors q are in the reciprocal axes of the conventional cell. After ≡ comes the shortest equivalent one.", "The remaining notes are on the crystal's structure and ground state.", "In a wide-gap oxide of Ti, V, Nb, Ta, Mo or W, the gap in r²SCAN is typically 0 to 15% below the measured edge of absorption, by our tests."], "values": {"conductivity_W_per_m_K": null}, "structure": {"cell": {"a": 8.649, "b": 11.055, "c": 6.124, "beta": 115.66}, "sites": [["Sr", "4e", 0, 0.1077, 0.25], ["Al", "8f", 0.1263, 0.4278, 0.1646], ["Ti", "4e", 0, 0.7998, 0.25], ["O", "8f", 0.0904, 0.275, 0.0427], ["O", "8f", 0.1203, 0.4545, 0.4559], ["O", "8f", 0.1374, 0.089, 0.7014]], "relaxed_in": "r²SCAN", "starting_structure": "a calculated one from the Alexandria database"}, "ground_state": {"method": "r²SCAN", "program": "our DFT code", "energy_above_hull_meV_per_atom": 105, "magnetic_order": "none"}, "notes_on_the_results": {"notes": ["No conductivity was calculated, since the Boltzmann equation needs every phonon to be real.", "There are imaginary modes at 1 of the 6 wavevectors that were calculated. The lowest calculated mode is 34i cm⁻¹ at the zone-boundary point q = (1, 0, 0) ≡ (0, 1, 0). It has 57% of its kinetic energy on Sr, 28% on O and 15% on Ti. Sr moves furthest. So the crystal would distort at 0 K, unless zero-point motion prevents it. Heat can make such a structure stable, which harmonic phonons can't show."]}, "run_times": {"this_property": ["Our DFT code, r²SCAN single point, 35 runs (20 atoms, 48 k-points): 26 to 39 s each on 4 vCPUs (Intel Xeon), summing to 18 min.", "Our DFT code, r²SCAN single point, 107 runs (40 atoms, 24 k-points): 10 to 45 s each on 16 vCPUs, summing to 45 min.", "Our DFT code, r²SCAN DFPT permittivity and Born charges with their ground state (20 atoms, 36 k-points, further k-points of its own for the field's response): 24 s on 16 vCPUs (Intel Xeon).", "phonopy, phonon spectrum and thermal properties from given force constants (20 atoms): 6 s on 4 vCPUs (AMD EPYC).", "phonopy, phonon density of states from given force constants (20 atoms): 3 s on 4 vCPUs (AMD EPYC).", "Together these used 13 vCPU-hours."]}}